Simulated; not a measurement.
{"formula": "YB3O6", "space_group": "Ibam", "property": "relaxed structure and formation energy", "method": {"name": "r²SCAN", "program": "dft", "known_error": "On oxides and halides in our tests, it missed measured formation enthalpies by 0.07 eV per atom and volumes by 1% on average. Its competing phases and elements may have used one too. Put on one zero, their energies agreed within 0.13 meV per atom in nine of ten, but about one magnetic run in fifty ended in another state."}, "notes": ["The hull is built from a list of measured and predicted phases of these elements, in the same method. Most of those were relaxed by a learned potential and then loosely by DFT, which in a few left the potential's cell as it was.", "In our tests the cohesive energies of 22 transition metals missed by 0.4 eV per atom on average, and a compound carries its elements' errors in proportion.", "A label such as B1 counts that element's sites, in the structure's order.", "The formation energy is relative to hcp Y (ferromagnetic in r²SCAN, unlike the real metal; the moments lower that metal by about 40 meV per Y atom), α-rhombohedral B and O₂ molecules.", "The gap in r²SCAN is typically 20 to 30% too narrow, by our tests."], "caution": "Some of these results are doubtful; see the notes after them.", "values": {"formation_energy_eV_per_atom": -2.967, "energy_above_hull_meV_per_atom": 0, "cohesive_energy_eV_per_atom": 6.94, "band_gap_eV": 5.64, "gap_is_direct": false, "least_direct_gap_eV": 5.87, "density_g_per_cm3": 3.69, "volume_Å3_per_atom": 9.79, "magnetic_order": "none", "dimensions_of_bonding": 3, "is_polar": false, "nearest_neighbours_Å": {"B–O": 1.33, "Y–O": 2.38}, "neighbours": {"Y": "8 O (4 at 2.38 and 4 at 2.39 Å)", "B1": "4 O at 1.46 Å", "B2": "3 O (1 at 1.33 and 2 at 1.39 Å)", "O1": "1 B at 1.33 Å and 2 Y at 2.38 Å", "O2": "2 B at 1.39 and 1.46 Å (130° apart) and 1 Y at 2.39 Å"}, "shortest_distances_of_other_pairs_Å": {"Y–Y": 3.88}, "lowest_mixture_of_other_formulas": [{"formula": "YB5O9", "space_group": "P2_1/c", "share_of_atoms": 0.75, "formation_energy_eV_per_atom": -2.83, "structure_is_from": "the Materials Project"}, {"formula": "YBO3", "space_group": "Cmcm", "share_of_atoms": 0.25, "formation_energy_eV_per_atom": -3.377, "structure_is_from": "the Materials Project"}], "energy_above_that_mixture_meV_per_atom": 0}, "structure": {"cell": {"a": 6.063, "b": 8.327, "c": 7.759}, "sites": [["Y", "4a", 0, 0, 0.25], ["B", "4b", 0.5, 0, 0.25], ["B", "8j", 0.1199, 0.3142, 0], ["O", "8j", 0.0664, 0.1588, 0], ["O", "16k", 0.1529, 0.3997, 0.1519]], "relaxed_in": "r²SCAN", "before_relaxation": {"source": "a calculated one from the Alexandria database", "space_group": "Ibam", "cell": {"a": 6.139, "b": 8.4, "c": 7.817}, "sites": [["Y", "4a", 0, 0, 0.25], ["B", "4b", 0.5, 0, 0.25], ["B", "8j", 0.1192, 0.3147, 0], ["O", "8j", 0.0648, 0.1599, 0], ["O", "16k", 0.1527, 0.4002, 0.1519]]}}, "notes_on_the_results": {"notes": ["A learned potential took the relaxation's first steps, and DFT finished it. Its relaxation looked for no distortion of lower symmetry, except any that an order of spins or orbitals brings. A separate calculation of its harmonic phonons, in the same method, gave an imaginary mode. That may mean that the crystal would distort at 0 K. These values are for the structure as given.", "Through its 8 O, Y shares edges with 2 Y and 2 B, and corners with 8 B. Through its 4 O, B1 shares edges with 2 Y, and corners with 4 B (B–O–B 130°). Through its 3 O, B2 shares corners with 4 Y and 2 B (B–O–B 130°).", "Another structure of this formula, one built by analogy in space group Pbcn, lies 1 meV per atom below the crystal, which counts as a tie, and has nearly the same volume.", "The relaxed crystal is itself among the listed phases, one built by analogy.", "No moments survive from a start with parallel spins.", "The band gap is indirect, from a point near k = (0, 0.83, 0) to Γ. The least direct gap lies at a point near k = (0, 0.83, 0). Here k is in the reciprocal axes of the conventional cell."]}, "run_times": {"relaxation_and_ground_state": ["The learned potential PET-MAD, first guess at the structure, which DFT may not use (20 atoms): 12 s on 4 vCPUs (Intel Xeon).", "r²SCAN single point, 2 runs (20 atoms): 11 s (45 k-points, spin-polarised) and 20 s (6×6×6 k-mesh) on 4 vCPUs (AMD EPYC).", "r²SCAN relaxation (20 atoms, 45 k-points, 6 steps): 17 s on 4 vCPUs (AMD EPYC).", "r²SCAN single point with band energies (20 atoms, 45 k-points, bands at 70 k-points): 8 s on 16 vCPUs (AMD EPYC).", "r²SCAN single point with band energies (20 atoms, 45 k-points, bands at 13 k-points): 8 s on 4 vCPUs (AMD EPYC).", "Together these used 6.7 vCPU-minutes."]}}